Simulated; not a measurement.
{"formula": "CaYNi4Si4", "space_group": "P4/mmm", "property": "electric field gradients and quadrupole couplings", "method": {"name": "r²SCAN", "program": "our DFT code", "known_error": "In our tests on 74 crystals, 83 quadrupole couplings of various elements lay typically 10% from the measured ones, and within 25% four times in five, though small ones can be far off."}, "notes": ["The gradients are for atoms at rest. Vzz is the tensor's principal value of largest size. A coupling is the size of eQVzz/h, for the isotope's tabulated quadrupole moment Q (Stone, IAEA, INDC(NDS)-0833, 2021). A site's number counts its element's sites in the structure's order.", "The gradient at Ni is less sure than the known error says. In our repeats of gradients over 0.3 × 10²¹ V/m² that passed our other checks, our DFT code's and VASP's sizes differed by over a quarter at 17 of 48 sites of Ni and 12 of 44 of Ir, against 4% of all others."], "caution": "Some of these results are doubtful; see the notes after them.", "structure": {"cell": {"a": 3.952, "c": 9.564}, "sites": [["Ca", "1a", 0, 0, 0], ["Y", "1d", 0.5, 0.5, 0.5], ["Ni", "4i", 0, 0.5, 0.2518], ["Si", "2g", 0, 0, 0.373], ["Si", "2h", 0.5, 0.5, 0.1317]], "relaxed_in": "r²SCAN", "starting_structure": "a calculated one, made by putting other elements into a structure from the Materials Project or the Crystallography Open Database and relaxing it with the learned potential PET-OMat"}, "values": {"sites": {"Ca": {"Vzz_1e21_V_per_m2": -0.75, "asymmetry": 0.0, "Vzz_axis": "along c", "isotope": "43Ca", "quadrupole_coupling_size_MHz": 0.738, "highest_NQR_line_MHz": 0.158}, "Y": {"Vzz_1e21_V_per_m2": -0.24, "asymmetry": 0.0}, "Ni": {"Vzz_1e21_V_per_m2": -0.32, "asymmetry": 0.84, "isotope": "61Ni", "quadrupole_coupling_size_MHz": 1.27, "highest_NQR_line_MHz": 0.704}, "Si1": {"Vzz_1e21_V_per_m2": 2.36, "asymmetry": 0.0}, "Si2": {"Vzz_1e21_V_per_m2": 2.17, "asymmetry": 0.0}}}, "ground_state": {"method": "r²SCAN", "program": "our DFT code", "energy_above_hull_meV_per_atom": 2, "magnetic_order": "none"}, "notes_on_the_results": {"notes": ["At Y, Ni, Si1 and Si2, a coarser mesh of k-points may change the gradient by up to a quarter, or by 0.04 × 10²¹ V/m² where it is small.", "Where the asymmetry is near 1, Vzz's sign and axis say little."]}, "run_times": {"this_property": ["Our DFT code, r²SCAN single point with electric field gradients (10 atoms, 2,700 k-points): 14 s on 16 vCPUs (AMD EPYC).", "Our DFT code, r²SCAN single point with electric field gradients (10 atoms, 1,280 k-points): 25 s on 4 vCPUs (AMD EPYC).", "Together these used 5.4 vCPU-minutes."]}}